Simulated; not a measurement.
{"step": "SiI3OH* → SiI3* + OH*", "face": "Mo₃Si(110)", "about": "Part of a network of reactions for the thermal atomic layer deposition of Mo3Si on itself. The slab was cut from the crystal at rev-vdW-DF2's lattice (a = 4.891 Å), and is 6.7 Å thick, with its lowest 44% of atoms held and Si outermost. In rev-vdW-DF2 it had the lowest surface energy of 15 endings of 5 low-index faces that aren't polar, each in its smallest cell, at chemical potentials midway between those of the film's equilibria with its two neighbouring solids. In rev-vdW-DF2's tests of this slab with Cl, CO and an adatom, a finer k-mesh than the energies' moved an energy of adsorption by up to 0.008 eV (0.5%), a wider cell (where the site was the same) by 0.005 eV (0.3%), and more held layers by 0.05 eV (3.1%), where the percentages are of those energies' mean size.", "method": "Plane-wave PAW DFT in our DFT code. rev-vdW-DF2 made the structures and vibrations, from starts that learned potentials proposed, and r²SCAN+rVV10, optB88-vdW and RPBE are single points on those structures. optB88-vdW is close kin to rev-vdW-DF2, so their agreement shows little, and RPBE has no dispersion, so it binds large fragments too weakly. A star marks what is adsorbed. Each fragment is alone in its cell on a clean face, where a film that grows is crowded and rough. Energies are electronic, with no zero-point energy unless they say so. The slab is Mo48Si24, with its lowest 32 atoms held, in a cell of 1.35 nm² by 25 Å, with a dipole correction. Its k-mesh is 2×2 shifted for structures and 3×3 shifted for energies, which are extrapolated from a Gaussian smearing of 0.2 eV. Each energy had a search for lower electronic states. rev-vdW-DF2's also tested for a magnet, and the other methods have spin only where it found one. Wavenumbers are with the slab held still, so by the reduced mass the stretch of a bond to one of its atoms is too low, by up to about half where that atom is much the lighter. Reactants and products are each at their lowest found, and apart, from runs that aren't among those timed here. For a metal complex that any cycle doses, a whole silane, H2, O2, O3 and N2O, that is only among the forms in which it lands from the gas. Free molecules and solids were relaxed in rev-vdW-DF2 too, in cells and meshes of their own, and each method has one cutoff for them and the slab. Atoms count as bonded within 1.22 times the sum of their covalent radii plus 0.1 Å, and hollows of different stacking aren't told apart.", "search": "The learned potential PET-MAD began 36 scans and 80 guesses with the bonds half made, and refined the lowest. Another learned potential climbed from 32 copies of the lowest tops. DFT tried 3 of the lowest paths, and a lower one may exist. Moves between sites and conformers are taken to be faster than the step. One calculator jumped between all these structures, which is the likely cause of any warning on its trajectory's energy.", "known_errors": ["Against 15 barriers of small molecules on Ru, Rh, Ir and NiAl, derived from measurements (three are those of functionals that match molecular beams, one of them RPBE), the mean absolute error was 0.41 eV (46% of the mean size) in rev-vdW-DF2, 0.50 (55%) in r²SCAN+rVV10, 0.35 (39%) in optB88-vdW and 0.16 (18%) in RPBE. On average rev-vdW-DF2 put the 7 from the gas 0.56 eV (77%) too low, the 5 splittings on the surface 0.29 eV (31%) too low and the 3 recombinations 0.28 eV (22%) too high. In rev-vdW-DF2, 29 differences between them of over 0.2 eV (0.87 on average) were 58% off, and 86% had the right sign. So rev-vdW-DF2 missed our pass mark (0.2 eV and 25%, with differences under 50% off and 85% right in sign). RPBE met it. Trends between faces are barely tested. No measured case had a halogen, a precursor or a large ligand, or was on Mo or a silicide.", "A random 162 steps were searched again on PET-MAD alone, about three times as hard and from another seed. In rev-vdW-DF2 its top was over 0.1 eV lower (about 14% of a typical barrier) in 24, and that much higher in 11. Only 10 of the lower ones were converged saddles that lead to the products, and those were at most 0.5 eV lower.", "As a test of the program alone, VASP made r²SCAN+rVV10 single points on the same structures for 1099 steps of smaller fragments without spin. Its barriers differed from our DFT code's by a mean 0.004 eV (0.6% of their mean size), and by at most 0.03."], "outcome": "The top is a saddle that was converged on DFT's forces, with a negative curvature along its mode. DFT relaxations from its two sides gave the structures before and after it. Those could stop at 0.05 eV/Å, so either may be a shelf and no true minimum. It's the highest point of a path of several stages, not all of which DFT followed. The reactants are still whole on both sides of this saddle, so it only changes how they're bound. ", "top_above_the_reactants_eV": {"rev-vdW-DF2": 1.16, "r²SCAN+rVV10": 1.44, "optB88-vdW": 1.14, "RPBE": 1.35, "range": "0.30 eV, 24% of their mean size (0.30 eV without RPBE)"}, "top_above_the_free_molecule_eV": {"rev-vdW-DF2": -1.19, "r²SCAN+rVV10": -0.84, "optB88-vdW": -1.21, "RPBE": 0.6, "range": "1.81 eV, 189% of their mean size (0.37 eV without RPBE)", "signs": "differ, but only by RPBE's"}, "reaction_energy_eV": {"rev-vdW-DF2": 0.02, "r²SCAN+rVV10": 0.09, "optB88-vdW": 0.0, "RPBE": -0.24, "range": "0.33 eV, of values near zero (0.09 eV without RPBE)", "signs": "differ, but only by RPBE's"}, "rates": {"about": "By transition-state theory, at kT/h over the highest in free energy of the top and the two sides, with no tunnelling, diffusion or count of equivalent paths. Where two fragments meet, a constant is per site, and is to be multiplied by both coverages. The adsorbate's atoms vibrate harmonically on a rigid slab, with imaginary modes and those under 50 cm⁻¹ raised to that, which understates the entropy of what is loosely bound.", "°C": [200, 300, 400], "forward": {"rev-vdW-DF2_zero_point_change_to_the_top_eV": -0.03, "rev-vdW-DF2_prefactor_over_the_top_at_300_°C_per_s": "6.9e+12", "log10_rate_constant_per_s": {"rev-vdW-DF2": [0.8, 2.9, 4.4], "r²SCAN+rVV10": [-2.2, 0.5, 2.3], "optB88-vdW": [1.0, 3.1, 4.6], "RPBE": [-1.2, 1.3, 3.0], "range": [3.2, 2.6, 2.3], "range_without_RPBE": [3.2, 2.6, 2.3]}}, "backward": {"rev-vdW-DF2_zero_point_change_to_the_top_eV": -0.01, "rev-vdW-DF2_prefactor_over_the_top_at_300_°C_per_s": "2.0e+12", "log10_rate_constant_per_s": {"rev-vdW-DF2": [0.2, 2.3, 3.8], "r²SCAN+rVV10": [-2.0, 0.5, 2.3], "optB88-vdW": [0.3, 2.4, 3.9], "RPBE": [-4.5, -1.6, 0.5], "range": [4.8, 4.0, 3.4], "range_without_RPBE": [2.3, 1.9, 1.6]}}, "from_the_gas": {"about": "Of an ideal gas that is trapped at every collision, and then either leaves or takes this step, on 15 sites a nm².", "collisions_per_site_and_s_at_10_Pa": [3900.0, 3600.0, 3300.0], "log10_chance_per_collision": {"rev-vdW-DF2": [0.0, 0.0, 0.0], "r²SCAN+rVV10": [0.0, 0.0, -0.1], "optB88-vdW": [0.0, 0.0, 0.0], "RPBE": [-12.1, -10.8, -9.9], "range": [12.1, 10.8, 9.9], "range_without_RPBE": [0.0, 0.0, 0.1]}}}, "in_rev-vdW-DF2": {"apart": {"SiI3OH*": "Si to 1 Si; I to 1 Mo (×3)", "SiI3*": "Si to 1 Mo; I to 1 Mo (×2)", "OH*": "O to 1 Si"}, "along_the_path": {"before": {"eV_against_the_top_on_the_structures_mesh": -1.17, "parting_O1–Si3_Å": 1.66, "bonded": "Si to 1 Si; I to 1 Mo (×3)"}, "top": {"eV_against_the_top_on_the_structures_mesh": 0.0, "parting_O1–Si3_Å": 1.84, "bonded": "O to 1 Si; Si to 1 Si; I to 1 Mo (×3)"}, "after": {"eV_against_the_top_on_the_structures_mesh": -0.07, "parting_O1–Si3_Å": 2.04, "bonded": "O to 1 Si; Si to 1 Mo and 1 Si; I to 1 Mo (×3)"}}, "at_the_top": {"bonds_to_the_slab_Å": {"O1–Si(s)": [2.03], "Si3–Si(s)": [2.5], "I4–Mo(s)": [2.88], "I5–Mo(s)": [2.9], "I6–Mo(s)": [2.92]}, "own_bonds_Å": {"O1–H2": 0.98, "O1–Si3": 1.84, "Si3–I4": 2.81, "Si3–I5": 2.93, "Si3–I6": 3.12}, "bader_charge_e": -1.0, "bader_charges_e": {"O1": -1.42, "H2": 0.57, "Si3": 0.96, "I4": -0.33, "I5": -0.37, "I6": -0.4}, "work_function_eV": {"clean": 4.7, "with_it": 4.89}, "d_band_centre_of_the_bonded_atoms_when_clean_eV": -0.28, "largest_move_of_a_slab_atom_Å": 0.18, "wavenumbers_cm-1": "88i 13 30 43 45 61 83 93 97 100 148 168 189 242 495 665 723 3513", "structure_Å": "O1 0.00 0.00 1.82; H2 0.97 -0.14 1.93; Si3 -1.01 -1.43 2.39; I4 -3.15 0.40 2.37; I5 1.54 -2.87 2.37; I6 -2.84 -3.95 2.26; Si(s) -0.53 -0.79 0.03; Mo(s) -2.97 0.01 -0.48; Mo(s) 1.05 -2.83 -0.49; Mo(s) -2.17 -3.12 -0.46"}}, "run_times": ["a search for a fragment's poses with the learned potential PET-MAD (78 atoms): 779 s on 16 vCPUs (AMD EPYC).", "a search for a step's saddles with the learned potential PET-MAD, 2 runs (78 atoms): 786 to 2,712 s each on 16 vCPUs (AMD EPYC, Intel Xeon).", "rev-vdW-DF2 search for a saddle and its ends in our DFT code, with the learned potential PET-MAD choosing the steps, 2 runs (78 atoms): 666 to 3,111 s each on 16 vCPUs (AMD EPYC).", "rev-vdW-DF2 relaxation of a slab in our DFT code (72 atoms): 31 s on 16 vCPUs (AMD EPYC).", "rev-vdW-DF2 single point on a slab in our DFT code, with a search for lower electronic states, 3 runs (72 to 78 atoms): 15 to 403 s each on 16 vCPUs (AMD EPYC, Intel Xeon).", "r²SCAN+rVV10 single point on a slab in our DFT code, with a search for lower electronic states, 2 runs (72 to 78 atoms): 108 to 277 s each on 16 vCPUs (AMD EPYC, Intel Xeon).", "optB88-vdW single point on a slab in our DFT code, with a search for lower electronic states, 2 runs (72 to 78 atoms): 43 to 80 s each on 16 vCPUs (AMD EPYC).", "RPBE single point on a slab in our DFT code, with a search for lower electronic states, 2 runs (72 to 78 atoms): 35 to 170 s each on 16 vCPUs (AMD EPYC, Intel Xeon).", "searches for saddles and their ends with a learned potential, and not DFT (78 atoms): 21 s on one shared H100.", "rev-vdW-DF2 force constants of an adsorbate by finite differences in our DFT code (78 atoms): 1,015 s on 16 vCPUs (Intel Xeon)."]}